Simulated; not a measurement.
{"formula": "AlTi4Te8", "space_group": "F-43m", "property": "Bader charges", "method": {"name": "r²SCAN+rVV10, with Bader's analysis of the density", "program": "our DFT code", "known_error": "In our tests on over 100 crystals, our DFT code's and VASP's mean charges of an element differed by 0.01 e in the median, and by about 0.3 e at most, in perchlorates, where our DFT code's match a calculation with all the electrons."}, "notes": ["Sites are numbered by element in the order of the structure's list, and are given only where an element's atoms differ by 0.05 e or more.", "A range is over the atoms of one site, which the magnetic order or its distortion makes unlike.", "A Bader charge is not an oxidation state: in a salt it's usually smaller, and in an alloy it also counts how the atoms share the space.", "Our own script averages the atoms' charges, and gives any maximum of the density on a bond between two like atoms of a non-metal or metalloid to those atoms.", "The values leave out spin–orbit coupling.", "The remaining notes are on the crystal's structure and ground state.", "r²SCAN+rVV10 can choose the wrong magnetic order, or give one to a crystal that really has none."], "caution": "The crystal's structure or ground state is in some doubt; see the notes after the results.", "structure": {"cell": {"a": 11.261}, "sites": [["Al", "4a", 0, 0, 0], ["Ti", "16e", 0.3917, 0.3917, 0.3917], ["Te", "16e", 0.1346, 0.1346, 0.1346], ["Te", "16e", 0.6304, 0.6304, 0.6304]], "relaxed_in": "r²SCAN+rVV10", "starting_structure": "a calculated one, made by putting other elements into a structure from the Materials Project or the Crystallography Open Database and relaxing it with the learned potential PET-OMat"}, "values": {"mean_charges_e": {"Al": 1.96, "Ti": 1.45, "Te": -0.97}, "charges_of_unlike_sites_e": {"Ti": {"from": 1.43, "to": 1.51}, "Te1": -1.08, "Te2": -0.86}, "mean_basin_volumes_Å3": {"Al": 8.9, "Ti": 11.5, "Te": 37.8}}, "ground_state": {"method": "r²SCAN+rVV10", "program": "our DFT code", "energy_above_hull_meV_per_atom": 7, "magnetic_order": "antiferromagnetic"}, "notes_on_the_results": {"notes": ["The remaining notes are on the crystal's structure and ground state.", "In its magnetic order, a distortion strains the crystal by up to 0.2% and shifts atoms by up to 0.09 Å, which is averaged out in the structure that is given.", "Calculated moments can open a gap as narrow as this crystal's in one that is really a metal, as r²SCAN's do in TaSe₂, though a real gap may also be wider."]}, "run_times": {"this_property": ["Our DFT code, r²SCAN+rVV10 single point with Bader charges (26 atoms, 256 k-points, spin-polarised): 3.2 min on 16 vCPUs (AMD EPYC)."]}}